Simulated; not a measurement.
{"formula": "WO3", "space_group": "P-42_1m", "property": "point defect", "of": {"defect": "Ni on W's site"}, "method": {"name": "HSE06 supercell at one k-point, with the atoms held where r²SCAN left them after a search in PBEsol, and corrected for its size", "program": "VASP 6.6.1, with our DFT code for the band gap and the permittivities, and pydefect 0.10.1 for the correction", "known_error": "Twelve levels of V to Ni in five semiconductors, none an oxide or halide, lay 0.2 eV too near the valence band on average and up to 0.75."}, "notes": ["Charges from −2 to −4 were calculated, in a supercell of 64 atoms whose images lie 10.7 Å apart. There, at one mean-value k-point, away from Γ, VASP relaxed 13 defect structures with PBEsol, and then, with r²SCAN, the best at each charge that the defect held. A relaxation stops, often at its first step in the second functional, once it is predicted to gain under 4 meV more in the first or 8 meV in the second, and that gain is counted. One that runs out of steps may have up to 50 meV left. The size correction (after Kumagai and Oba) uses a static permittivity of 11 to 32 by axis.", "Where Ni has a partly filled d or f shell, its levels are less sure, since its structures and spins are r²SCAN's, and a hybrid too can misplace such a shell.", "Only the nearest neighbours are listed, so longer bonds may be left out.", "In such a compound of W, HSE06's gap may be too wide as well as too narrow, and the levels' depths err with it.", "The remaining notes are on the crystal's structure and ground state.", "The gap in r²SCAN is typically 20 to 30% too narrow, by our tests."], "caution": "Some of these results are doubtful; see the notes after them.", "structure": {"cell": {"a": 7.563, "c": 3.901}, "sites": [["W", "4e", 0.2309, 0.7309, 0.0599], ["O", "4e", 0.2437, 0.7437, 0.5093], ["O", "8f", 0.0057, 0.2509, 0.005]], "relaxed_in": "r²SCAN", "starting_structure": "a calculated one from the Materials Project"}, "values": {"host_band_gap_eV": 2.48, "stable_charges": null, "transition_levels": [{"charges": "0/-1", "above_valence_band_eV": null, "below_conduction_band_eV": null}, {"charges": "-1/-2", "above_valence_band_eV": null, "below_conduction_band_eV": null}, {"charges": "-2/-4", "above_valence_band_eV": 1.27, "below_conduction_band_eV": 1.21}]}, "ground_state": {"method": "r²SCAN", "program": "our DFT code", "energy_above_hull_meV_per_atom": 0, "magnetic_order": "none"}, "notes_on_the_results": {"notes": ["The perfect crystal gains by a distortion that a defect or a carrier set off in another calculation, so it is probably unstable at 0 K, and these numbers are for the undistorted form.", "VASP then ran HSE06 on three of the defect's structures and on the perfect cell, with the atoms held. Those are the states that were stable in r²SCAN or might become so, and the hybrid hasn't tested any other charge. The valence-band top is the perfect cell's highest level, moved by r²SCAN's step from its k-point to the true top, and the gap of 2.5 eV is HSE06's by our DFT code. These values leave out spin–orbit coupling, which narrows the ground state's gap by 0.07 eV.", "As the Fermi level rises through the gap, the defect's charge seems to go from 0 to −1, then −2, then −4. (0/−1) isn't settled: at a charge of 0, a further hole may well be held like the one before it, but this method can't show by how much. (−1/−2) isn't settled: at a charge of −1, a further hole may well be held like the one before it, but this method can't show by how much. (−2/−4) lies 1.27 eV above the valence-band top and 1.21 eV below the conduction-band bottom. It takes more than one electron at once (negative U), and there the charge −3 lies 0.25 eV higher. It isn't known whether the defect can turn positive.", "Counting from the valence-band top, the study from r²SCAN's energies, in the same gap, has (0/−1) not settled; (−1/−2) not settled; (−2/−3) at 1.20 eV; (−3/−4) at 1.48 eV. Not all of that study's levels are settled.", "At a charge of −4, with two unpaired electrons and 85% of the atoms' spin on one Ni, it has 6 O at 1.95 to 2.16 Å, where W had 6 O at 1.76 to 2.15 Å. At a charge of −2, with four unpaired electrons and 85% of the atoms' spin on one Ni and two O, it has 6 O at 1.85 to 2.11 Å, where W had 6 O at 1.76 to 2.15 Å.", "At a charge of −2, HSE06 leaves a force of 1.0 eV/Å, net of any in the perfect cell, on an atom, so that state might gain up to some tenths of an eV by relaxing.", "Another form of this crystal is 4 meV per atom lower, so this one may be unstable to a distortion that this supercell can't hold."]}, "run_times": {"this_property": ["Our DFT code, r²SCAN single point (16 atoms, 54 k-points): 10 s on 4 vCPUs (AMD EPYC).", "Our DFT code, HSE06 single point with band energies (16 atoms, 54 k-points, bands at 1 k-point): 31 s on 16 vCPUs (AMD EPYC).", "Our DFT code, r²SCAN single point with band energies (16 atoms, 108 k-points, bands at 4 k-points): 14 s on 4 vCPUs (AMD EPYC).", "Our DFT code, r²SCAN DFPT Γ-point phonons, permittivity and Born charges with their ground state (16 atoms, 72 k-points, further k-points of its own for the field's response): 56 s on 16 vCPUs (AMD EPYC).", "pydefect, finite-size charge corrections, 22 runs: 1 to 3 s each on 4 vCPUs (AMD EPYC), summing to 54 s.", "Its runs, timed or not, include those on the perfect crystal, and the semilocal search for the defect's structures."]}}